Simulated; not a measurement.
{"formula": "CuAuCl4", "space_group": "C2/c", "property": "refractive index and optical absorption", "method": {"name": "r²SCAN+rVV10 by independent particles, moved to HSE06's gap, without excitons, local fields, phonons or spin–orbit coupling", "program": "dft"}, "notes": ["If this gap lies between the filled and the empty d levels of Au and Cu, HSE06 may overstate it, since in pyrite it sets such levels over 1 eV farther apart than GW does (Zhang and Jiang, 2021, Front. Chem. 9, 747972). The onsets would then be too high, and the index too low.", "The onsets share the error of HSE06's gap. In our one test on a compound with trivalent Cu, Ag or Au, the mixed-valent AgO, HSE06's gap was a few tenths of an eV narrower than the measured one, though it often overstates other metals' gaps between d levels.", "Coordinates of k are in the reciprocal axes of the conventional cell.", "The remaining notes are on the crystal's structure and ground state.", "r²SCAN binds monovalent Cu in halides too weakly against divalent Cu and the metal, by 0.3 to 0.5 eV for each Cu atom in our tests against measurement. So it makes the real CuCl, CuBr and CuI unstable, and halides with less Cu too stable.", "r²SCAN+rVV10 puts Cu's and Ag's filled d levels too high, so such a compound's gap is typically 1 to 2 eV too narrow, and can close."], "caution": "Some of these results are doubtful; see the notes after them.", "structure": {"cell": {"a": 9.544, "b": 6.706, "c": 9.416, "beta": 91.4}, "sites": [["Cu", "4e", 0, 0.0378, 0.25], ["Au", "4c", 0.25, 0.25, 0], ["Cl", "8f", 0.0156, 0.2518, 0.0653], ["Cl", "8f", 0.1832, 0.1764, 0.7651]], "relaxed_in": "r²SCAN+rVV10", "starting_structure": "a calculated one from the Alexandria database"}, "values": {"refractive_index_at_long_wavelengths": 2.55, "electronic_permittivity": 6.52, "refractive_index_at_589_nm": 1.25, "refractive_index_at_589_nm_by_polarisation": {"at 29° from c": 1.12, "at 28° from a": 1.77, "along b": 0.7}, "birefringence_at_long_wavelengths": 0.557, "birefringence_at_589_nm": 1.076, "abbe_number": null, "onset_of_direct_absorption_at_1_per_μm_eV": 1.51, "onset_above_band_gap_eV": 0.03, "onset_of_direct_absorption_at_10_per_μm_eV": 1.59, "direct_absorption_at_589_nm_per_μm": 48, "efficiency_of_an_ideal_solar_cell_0.5_μm_thick_by_direct_absorption_percent": 30.7}, "ground_state": {"method": "r²SCAN+rVV10", "program": "dft", "energy_above_hull_meV_per_atom": 37, "magnetic_order": "none"}, "notes_on_the_results": {"notes": ["The shift to HSE06's gap, of 0.82 eV, is probably set by d or f levels. It would then be false for the other transitions, and this spectrum far from the real one.", "Every transition is moved up by 0.82 eV, which makes the least direct gap 1.51 eV, as in HSE06. The band gap in HSE06 is 1.48 eV, and without phonons nothing is absorbed between the two.", "The transition across r²SCAN+rVV10's least direct gap, at a point near k = (0.88, 0, −0.5), is weak: its Kane energy 2|p|²/m is 0.06 eV, as a mean over polarisations. The first transition at that point whose mean Kane energy is 1 eV or more lies 2.61 eV higher. But absorption is strong just above that gap, so the transition across the least direct gap doesn't describe the edge.", "The polarisations' onsets lie close together: their spread, from where one reaches 1 per μm to where all do, is 0.03 eV.", "Up to 9 eV, the mean ε₂, smoothed by 0.1 eV, has 5 peaks, of which the lowest in energy and the most prominent are 14 at 1.8 eV, 3.5 at 2.5 eV, 3.3 at 4.6 eV and 4.2 at 5.9 eV.", "Light of 589 nm lies above the direct gap, so the index there is the real part of a complex one, which we haven't tested and which can change fast with the wavelength. The mean index doesn't rise from 656 nm to 486, where it is 2.60 and 1.20, so it has no Abbe number.", "Sunlight (AM1.5G) offers 29.5 mA/cm² above the band gap of 1.48 eV, of which a film 500 nm thick on a mirror, with no reflection at its front, absorbs 28.1. With only the radiative loss of a perfect absorber with that gap, a film's efficiency would be 30.7%. That is as uncertain as the absorption near the edge.", "The shift exceeds the gap that it corrects, so the strength of the absorption near the edge is uncertain. If p, d or f levels of Au form a band edge, spin–orbit coupling mixes them, which can brighten a weak or forbidden transition, though not one that parity forbids.", "In hindsight, the test on AgO probably shows no error of HSE06's.", "The remaining notes are on the crystal's structure and ground state.", "The crystal's relaxation moved far from the starting structure.", "Started from a learned potential's guess instead, DFT relaxes the crystal into another form, with space group C2/c and 22.97 Å³ per atom, which is 20 meV per atom lower.", "Another structure of this formula, one from Alexandria in space group C2/c too but with its atoms arranged differently, lies 20 meV per atom below the crystal."], "on_the_method": {"known_error": "In our test on pyrite, in which so large a shift was set by d levels, this method put the edge of absorption over 1 eV too high."}}, "run_times": {"this_property": ["HSE06 single point with band energies (12 atoms, 63 k-points, bands at 8 k-points): 46 s on 16 vCPUs (Intel Xeon).", "r²SCAN+rVV10 single point with independent-particle optics (12 atoms, 108 k-points, 122 bands, k·p interpolation between the k-points): 20 s on 16 vCPUs (Intel Xeon).", "r²SCAN+rVV10 single point with independent-particle optics (12 atoms, 108 k-points, 1 k-point for the optics, 19 empty bands): 10 s on 16 vCPUs (AMD EPYC).", "Together these used 20 vCPU-minutes."]}}